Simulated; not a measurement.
{"formula": "Y6Ir2In", "space_group": "Immm", "property": "optical response and colour of a metal", "method": {"name": "r²SCAN", "program": "dft", "known_error": "In our tests on 21 metals, its reflectance near 633 nm missed the measured one by 4 percentage points in the median, but by 19 to 28 in copper, TiN and AuAl₂, and in an earlier test by 38 in VN."}, "notes": ["The spectrum is that of independent particles, without local fields or spin–orbit coupling. The free electrons' damping isn't calculated, but taken as 0.1 eV. The transitions between bands are smeared by 0.1 eV, and their lifetimes, which would smooth peaks and dips, are left out.", "A reflectance is a flat surface's at normal incidence, and the colour is that of its mirror reflection in daylight. They and ε are means over polarisations. The film is free-standing and has that mean ε, and the sunlight is AM1.5G. The sphere is far smaller than the wavelength, and a value for a range is a mean over photon energy.", "The lowest plasmon is taken as the first energy at which ε₁ rises through zero with an ε₂ under 2, or under 5 if that zero is sharp. The strongest peak of energy loss can lie far higher. Over 8 eV ε₁ often grazes zero, so the plasmon can be many eV wide, and another zero could have counted. Its energy hasn't been tested against measurement."], "values": {"unscreened_plasma_energy_of_free_electrons_eV": 1.64, "least_unscreened_plasma_energy_over_polarisations_eV": 1.53, "polarisation_of_plasmon_and_onset": "along a", "lowest_plasmon_eV": 12.8, "interband_onset_eV": null, "reflectance_percent": {"450 nm": 48, "550 nm": 55, "633 nm": 53, "650 nm": 53}, "permittivity_at_633_nm": {"ε1": -0.28, "ε2": 19}, "interband_ε2": {"0.5 eV": 54, "0.75 eV": 40, "1 eV": 35, "1.25 eV": 30, "1.5 eV": 25, "2 eV": 19, "3 eV": 10, "5 eV": 7.1}, "plasmonic_quality_−ε1/ε2_at_633_nm": 0.01, "colour_CIELAB": {"L*": 78, "a*": -3, "b*": 6, "C*": 7}, "sunlight_absorbed_by_an_opaque_piece_percent": 44, "daylight_through_a_10_nm_film_percent": 25, "width_of_hyperbolic_range_eV": 0.0, "absorption_of_a_small_sphere_in_water_um2_per_um3": {"400 to 700 nm": 18, "700 to 1350 nm": 5.3}, "mean_interband_ε2_from_800_to_2500_nm": 35}, "structure": {"cell": {"a": 9.466, "b": 9.687, "c": 10.352}, "sites": [["Y", "8l", 0, 0.2959, 0.2382], ["Y", "8m", 0.1891, 0, 0.17], ["Y", "8n", 0.285, 0.3179, 0], ["Ir", "4g", 0, 0.1677, 0], ["Ir", "4i", 0, 0, 0.3727], ["In", "2b", 0, 0.5, 0.5], ["In", "2d", 0.5, 0, 0.5]], "relaxed_in": "r²SCAN", "starting_structure": "a calculated one from the Alexandria database"}, "ground_state": {"method": "r²SCAN", "program": "dft", "energy_above_hull_meV_per_atom": 19, "magnetic_order": "none"}, "notes_on_the_results": {"notes": ["The free electrons' plasma energy is 1.64 eV (1.8 along a, 1.5 along b and 1.6 along c). The plasmon is given for light polarised along a, where the crystal conducts best. That polarisation's ε₁ first rises through zero at 1.05 eV, but with an ε₂ of 25 that is too damped to count as a plasmon. The lowest zero that is sharp, or has little loss, is the plasmon at 12.80 eV.", "For light polarised along a, the ε₂ of the transitions between bands is already over 1 at 0.3 eV, the lowest energy that is looked at, so no onset is given. A clear window, in which it stays under 1 just above the plasmon, is looked for only where the plasmon lies under 5 eV.", "At 633 nm, by axis, ε is 0.70 + 17i along a, 1.9 + 16i along b and −3.4 + 25i along c. Depending on the polarisation, it reflects 50% along a, 48% along b and 60% along c, a contrast of 11 points by the unrounded values.", "The absorption of a small sphere of it in water has no strong, clear peak between 0.5 and 5 eV, but rises to 73 μm² per μm³ by 5 eV. The sphere's plasmon needs ε₁ near −3.5 and a small ε₂.", "From 2.82 eV to 4.03 eV, ε₁ is negative for one polarisation and positive for another, and that is the widest of several such stretches. But to count as hyperbolic it has to be larger in size than ε₂ in both, and no such range is 0.05 eV wide. Within that stretch it comes nearest at 3.12 eV, where ε is 1.4 + 10i along a, 0.06 + 10i along b and −2.7 + 9.6i along c."]}, "run_times": {"this_property": ["r²SCAN single point with independent-particle optics (18 atoms, 5×5×5 k-mesh, 324 bands, k·p interpolation between the k-points): 1.7 min on 16 vCPUs (AMD EPYC)."]}}